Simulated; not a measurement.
{"formula": "La3AlSe6", "space_group": "Cmc2_1", "property": "electronic permittivity and Born charges", "method": {"name": "HSE06 perturbation theory, with the ions held, on the structure from r²SCAN+rVV10", "program": "dft", "known_error": "In our tests of HSE06 on 19 crystals without moments, the electronic permittivity was typically 2% from the measured one, and at worst 35% too low."}, "notes": ["The indices and the reflectance, at normal incidence, hold well below the gap and above the vibrations, and the polarisability is by Clausius and Mossotti's relation. A single permittivity is a mean over directions, and the single index and the reflectance follow from the mean electronic permittivity. The principal indices are listed lowest first, and the birefringence is their spread.", "Tensors have x along a and y in the plane of a and b, and a Born tensor is that of the atom at its site's listed position, with a row for each direction of the field. An element's sites are numbered in the structure's order.", "The structure's stability wasn't tested in HSE06.", "The remaining notes are on the crystal's structure and ground state.", "The gap in r²SCAN+rVV10 is typically 20 to 30% too narrow, by our tests."], "caution": "Some of these results are doubtful; see the notes after them.", "values": {"electronic_permittivity": 6.04, "refractive_index": 2.46, "principal_refractive_indices": [2.428, 2.471, 2.476], "birefringence": 0.048, "reflectance_below_the_gap": 0.178, "electronic_polarisability_Å3_per_formula_unit": 43.7, "electronic_permittivity_tensor": [[6.11, 0, 0], [0, 5.89, 0], [0, 0, 6.13]], "born_charges_e": [{"site": "La1", "mean": 3.83, "tensor": [[3.87, 0, 0], [0, 3.81, -0.39], [0, -0.18, 3.8]]}, {"site": "La2", "mean": 4.01, "tensor": [[4.29, 0.39, 0.23], [0.19, 3.82, -0.04], [0.06, -0.04, 3.92]]}, {"site": "Al", "mean": 2.49, "tensor": [[2.15, 0, 0], [0, 2.22, -0.19], [0, 0.05, 3.11]]}, {"site": "Se1", "mean": -2.37, "tensor": [[-2.01, 0, 0], [0, -2.03, 0.02], [0, 0.09, -3.07]]}, {"site": "Se2", "mean": -2.31, "tensor": [[-2.35, 0, 0], [0, -2.48, 0.33], [0, 0.4, -2.11]]}, {"site": "Se3", "mean": -2.58, "tensor": [[-2.87, -0.08, -0.46], [0.01, -2.09, -0.13], [-0.26, -0.1, -2.78]]}, {"site": "Se4", "mean": -2.25, "tensor": [[-2.25, 0.35, 0.09], [0.44, -2.49, -0.27], [0.26, -0.25, -2.01]]}]}, "structure": {"cell": {"a": 11.627, "b": 14.387, "c": 6.975}, "sites": [["La", "4a", 0, 0.1023, 0], ["La", "8b", 0.1838, 0.3998, 0.0842], ["Al", "4a", 0, 0.3016, 0.6285], ["Se", "4a", 0, 0.2821, 0.2888], ["Se", "4a", 0, 0.4577, 0.7604], ["Se", "8b", 0.1613, 0.0272, 0.2925], ["Se", "8b", 0.163, 0.2379, 0.79]], "relaxed_in": "r²SCAN+rVV10", "starting_structure": "a calculated one from the Alexandria database"}, "ground_state": {"method": "r²SCAN+rVV10", "program": "dft", "energy_above_hull_meV_per_atom": 24, "magnetic_order": "none"}, "notes_on_the_results": {"notes": ["Those differ slightly, which adds to the error of any difference between the runs, and can by itself fail a check.", "The field's k-mesh was a little too coarse. So HSE06's response is corrected by two thirds of the change that r²SCAN shows from that mesh to a converged one, since HSE06's electronic permittivity changed by about that share in our tests. Uncorrected, the mean electronic permittivity is 5.89."]}, "run_times": {"this_property": ["HSE06 single point (20 atoms, 8 k-points): 70 s on 16 vCPUs (Intel Xeon).", "HSE06 DFPT permittivity and Born charges with their ground state (20 atoms, 8 k-points): 17 min on 32 vCPUs (Intel Xeon).", "r²SCAN DFPT permittivity and Born charges with their ground state (20 atoms, 8 k-points): 2.3 min on 16 vCPUs (Intel Xeon).", "r²SCAN DFPT permittivity and Born charges with their ground state (20 atoms, 32 k-points, further k-points of its own for the field's response): 35 s on 16 vCPUs (Intel Xeon).", "Together these used 10 vCPU-hours."]}}